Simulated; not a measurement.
{"formula": "Ba2LaGaSe5", "space_group": "P-1", "property": "relaxed structure and formation energy", "method": {"name": "r²SCAN+rVV10", "program": "dft", "known_error": "On compounds with a large volume per atom in our tests, it missed measured formation enthalpies by 0.06 eV per atom and volumes by 1.7% on average. Its competing phases and elements may have used any of our builds. Put on one zero, their energies agreed within 0.13 meV per atom in nine of ten, but about one magnetic run in fifty ended in another state."}, "notes": ["A learned potential took the relaxation's first steps, and DFT finished it. No distortion of lower symmetry was looked for, except any that an order of spins or orbitals brings, so the crystal may be unstable against one.", "The hull is built from a list of measured and predicted phases of these elements, in the same method. Most of those were relaxed by a learned potential and then loosely by DFT, which in a few left the potential's cell as it was.", "A label such as Ba1 counts that element's sites, in the structure's order.", "The formation energy is relative to bcc Ba, double hcp La, α-Ga and trigonal Se.", "The gap in r²SCAN+rVV10 is typically 20 to 30% too narrow, by our tests."], "structure": {"cell": {"a": 7.316, "b": 8.922, "c": 9.604, "alpha": 103.99, "beta": 102.88, "gamma": 107.94}, "sites": [["Ba", "2i", 0.1353, 0.4789, 0.2997], ["Ba", "2i", 0.1652, 0.9931, 0.298], ["La", "2i", 0.4962, 0.2338, 0.9959], ["Ga", "2i", 0.3006, 0.3687, 0.6837], ["Se", "2i", 0.0154, 0.7641, 0.51], ["Se", "2i", 0.1899, 0.9046, 0.9431], ["Se", "2i", 0.1958, 0.4018, 0.9154], ["Se", "2i", 0.479, 0.6437, 0.6794], ["Se", "2i", 0.488, 0.1878, 0.6737]], "relaxed_in": "r²SCAN+rVV10", "before_relaxation": {"source": "a guess, made by putting other elements into another crystal's structure, and relaxing or resizing it with learned potentials", "space_group": "P-1", "cell": {"a": 7.431, "b": 8.929, "c": 9.641, "alpha": 103.83, "beta": 102.95, "gamma": 107.7}, "sites": [["Ba", "2i", 0.1341, 0.4785, 0.2976], ["Ba", "2i", 0.1661, 0.9914, 0.2988], ["La", "2i", 0.4955, 0.2335, 0.997], ["Ga", "2i", 0.3052, 0.3698, 0.6827], ["Se", "2i", 0.0074, 0.7613, 0.5087], ["Se", "2i", 0.194, 0.9058, 0.9461], ["Se", "2i", 0.2016, 0.4027, 0.9127], ["Se", "2i", 0.4825, 0.6438, 0.6798], ["Se", "2i", 0.4912, 0.1898, 0.6753]]}}, "values": {"formation_energy_eV_per_atom": -1.961, "energy_above_hull_meV_per_atom": 8, "cohesive_energy_eV_per_atom": 4.76, "band_gap_eV": 2.13, "gap_is_direct": false, "least_direct_gap_eV": 2.36, "density_g_per_cm3": 5.32, "volume_Å3_per_atom": 30.43, "magnetic_order": "none", "dimensions_of_bonding": 3, "is_polar": false, "nearest_neighbours_Å": {"Ga–Se": 2.35, "La–Se": 2.94, "Ba–Se": 3.25}, "neighbours": {"Ba1 and Ba2": "8 Se at 3.25 to 3.74 Å [more Se from 4.35 Å]", "La": "6 Se at 2.94 to 3.11 Å [LaSe₆ octahedron, angles 81 to 98°]", "Ga": "4 Se at 2.35 to 2.49 Å [GaSe₄ tetrahedron, angles 102 to 115°]", "Se1": "1 Ga at 2.35 Å and 4 Ba at 3.25 to 3.34 Å", "Se2": "2 La at 2.94 Å (91° apart) and 3 Ba (1 at 3.37, 1 at 3.38 and 1 at 3.57 Å)", "Se3": "1 Ga at 2.49 Å, 2 La at 3.08 and 3.11 Å and 3 Ba (1 at 3.42, 1 at 3.46 and 1 at 3.74 Å)", "Se4 and Se5": "1 Ga at 2.41 to 2.42 Å, 1 La at 2.99 to 3.01 Å and 3 Ba at 3.28 to 3.58 Å"}, "shortest_distances_of_other_pairs_Å": {"La–Ga": 3.66, "Ba–Ga": 3.85}, "lowest_mixture_of_other_formulas": [{"formula": "BaLa2Se4", "space_group": "I-42d", "share_of_atoms": 0.389, "formation_energy_eV_per_atom": -2.383, "structure_is_from": "the Materials Project"}, {"formula": "Ba2Ga2Se5", "space_group": "Pbca", "share_of_atoms": 0.333, "formation_energy_eV_per_atom": -1.531, "structure_is_by_analogy": true}, {"formula": "Ba5Ga2Se8", "space_group": "Cmce", "share_of_atoms": 0.278, "formation_energy_eV_per_atom": -1.884, "structure_is_from": "the Materials Project"}], "energy_above_that_mixture_meV_per_atom": -1}, "notes_on_the_results": {"notes": ["Through its 8 Se, Ba1 shares faces with 2 Ba, edges with 5 Ba, 3 La and 3 Ga, and corners with 2 Ba, 3 La and 1 Ga. Through its 8 Se, Ba2 shares faces with 2 Ba, edges with 5 Ba, 3 La and 2 Ga, and corners with 2 Ba, 3 La and 2 Ga. Through its 6 Se, La shares edges with 6 Ba, 2 La and 2 Ga, and corners with 6 Ba. Through its 4 Se, Ga shares edges with 5 Ba and 2 La, and corners with 3 Ba.", "The crystal lies 8 meV per atom above another structure of this formula, one from OQMD in space group Pnma. That structure has a formation energy of −1.969 eV per atom and 29.0 Å³ per atom, and is listed with 36 atoms in its primitive cell. On its own mesh of k-points, that structure's gap is 2.2 eV in r²SCAN+rVV10.", "The relaxed crystal is itself among the listed phases, one built by analogy with a form of Ba₂SmGaSe₅.", "No moments survive from a start with parallel spins.", "The band gap is indirect, from Γ to the zone-boundary point k = (0.5, 0, −0.5). The least direct gap lies at a point near k = (−0.5, 0.03, 0.38). Here k is in the reciprocal axes of the conventional cell."]}, "run_times": {"relaxation_and_ground_state": ["The learned potential PET-MAD, first guess at the structure, which DFT may not use (18 atoms): 21 s on 4 vCPUs (AMD EPYC).", "r²SCAN+rVV10 single point, 2 runs (18 atoms): 14 s (18 k-points, spin-polarised) and 17 s (80 k-points) on 16 vCPUs (AMD EPYC).", "r²SCAN+rVV10 relaxation (18 atoms, 18 k-points, 5 steps): 17 s on 16 vCPUs (AMD EPYC).", "r²SCAN+rVV10 single point with band energies, 3 runs (18 atoms, 24 k-points): from 14 s (bands at 15 k-points) to 42 s (bands at 107 k-points) on 16 vCPUs (AMD EPYC), summing to 83 s.", "Together these used 36 vCPU-minutes."]}}